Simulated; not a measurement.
{"material": "amorphous Si₅₇Hf₂₉Pb₁₄ oxide", "family": "optical oxide films and glasses", "design": {"base": "Si", "second": "Hf", "second_percent": 29, "third": "Pb", "third_percent": 14, "fourth": null, "fourth_percent": 0}, "nominal_atomic_percent": {"Hf": 10.14, "O": 65.03, "Pb": 4.9, "Si": 19.93}, "method": "One cell of this glass, which learned potentials quenched from the melt and DFT then relaxed. One cell's values scatter about the glass's. Springs kept the hot anions from pairing. So fast a quench leaves more disorder than a real glass has, and the composition may really crystallise or unmix. VASP then calculated the cells in r²SCAN+rVV10 at one k-point, without spin. A cell counts as relaxed if no force is over 0.15 eV/Å. A learned potential proposes how the ions follow a strain or a field, and directions in which it slides are pinned. That can leave one cell's modulus a fifth too high. The moduli are Voigt's averages, an upper bound. Neighbours are counted within 1.32 times the cation's usual distance to its three nearest anions, and their means are over the cations. The mean bond length averages each kind of bond's median. The formation energy is from the elements' crystals and molecules, whose runs had their own cutoff and k-meshes, with no correction. The electrons' responses are plain r²SCAN's. The spectrum is of independent electrons on a finer mesh, with the empty bands raised by HSE06's shift. Tauc's line is fitted where α is 30,000 to 200,000 per cm, and no gap is given where it ends well below the cells' lowest transitions. The index is at 633 nm, from ε∞ in a finite field, with that spectrum's dispersion.", "check_against_measurements": {"summary": "Against measurements on dense films and bulk glasses of oxides and oxynitrides, this method's mean error, and its root-mean-square error in a change, were: density 1% low and 5% (45 cases); Young's modulus 18% low and 21% (29 cases); index 1% high and 3% (34 cases); dielectric constant κ 3% low and 37% (76 cases); Tauc gap 13% low and 23% (31 cases, and 1 with no value). Over amorphous materials of all sorts, they were 1% high and 2% for 50 bond lengths, and 1% high and 13% for 53 coordination numbers. No formation energy or thermal conductivity was compared.", "properties": {"density": {"bar": "met", "least_change_taken_as_resolved": "12%"}, "Young's modulus": {"bar": "missed, with an error in a change of 21% (23% among films), against a bar of 11% and 64% for predicting no change", "least_change_taken_as_resolved": "26%"}, "refractive index": {"bar": "missed, with an error in a change of 4.1% among films, against a bar of 3.5% and 19% for predicting no change", "least_change_taken_as_resolved": "7%"}, "dielectric constant κ": {"bar": "missed, with an error in a change of 37% (45% among films), against a bar of 15% and 90% for predicting no change", "least_change_taken_as_resolved": "57%"}, "Tauc gap": {"bar": "missed, with an error in a change of 23%, against a bar of 9% and 39% for predicting no change", "least_change_taken_as_resolved": "26%"}, "mean bond length": {"bar": "missed, with an error in a change of 2.7% among films, against a bar of 2% and 22% for predicting no change", "least_change_taken_as_resolved": "4%"}, "mean coordination number": {"bar": "missed, with an error in a change of 13% (15% among films), against a bar of 10% and 69% for predicting no change", "least_change_taken_as_resolved": "17%"}}}, "atoms_in_the_cell": {"Hf": 10, "O": 65, "Pb": 5, "Si": 20}, "density_g_per_cm3": 5.161, "youngs_modulus_gpa": 69.673, "mean_coordination": 4.657, "mean_bond_length_angstrom": 1.943, "formation_energy_ev_per_atom": -3.025, "static_dielectric_constant": 8.991, "refractive_index": 1.771, "tauc_gap_ev": 5.273, "bulk_modulus_gpa": 42.665, "shear_modulus_gpa": 28.373, "electronic_dielectric_constant": 3.062, "hse06_gap_between_levels_at_gamma_ev": 4.866, "failures": [], "structure_from_the_learned_potential": {"cubic_cell_side_angstrom": 11.335, "positions_angstrom": {"Hf": [[4.147, 2.21, 9.366], [4.101, 11.075, 1.203], [11.272, 3.901, 4.738], [5.075, 3.191, 1.071], [3.109, 7.905, 8.751], [10.691, 7.508, 3.712], [3.234, 6.881, 0.626], [1.301, 4.893, 9.271], [1.62, 3.993, 1.236], [4.696, 10.243, 4.919]], "O": [[9.081, 3.198, 2.448], [3.247, 2.652, 4.347], [5.947, 2.154, 8.594], [2.169, 11.28, 0.644], [9.072, 8.377, 4.074], [2.496, 3.414, 9.229], [8.415, 10.761, 11.317], [7.428, 1.151, 6.676], [4.207, 1.572, 2.259], [3.526, 4.557, 1.239], [2.424, 6.858, 2.516], [10.733, 7.993, 8.361], [6.301, 6.132, 5.97], [6.498, 3.514, 6.366], [1.265, 0.983, 7.131], [5.587, 8.379, 4.886], [9.796, 6.938, 10.67], [3.509, 2.313, 6.905], [5.415, 1.258, 4.786], [4.996, 3.946, 10.427], [9.119, 1.999, 0.111], [10.117, 3.562, 6.352], [1.059, 2.325, 0.343], [5.339, 5.026, 8.122], [10.731, 4.387, 8.761], [3.062, 11.222, 5.773], [5.275, 10.427, 6.909], [1.929, 6.252, 8.001], [4.116, 4.647, 5.865], [0.192, 8.718, 5.782], [4.382, 1.59, 11.216], [1.605, 3.986, 5.875], [1.739, 9.082, 7.886], [7.962, 1.749, 4.254], [6.93, 10.626, 4.762], [10.414, 1.746, 8.335], [1.344, 5.437, 11.216], [10.316, 6.702, 1.917], [4.151, 7.455, 6.899], [10.901, 0.079, 0.517], [6.912, 10.378, 9.147], [2.926, 9.067, 4.247], [10.937, 5.871, 4.784], [4.778, 10.558, 2.985], [6.596, 8.29, 7.468], [7.016, 3.425, 0.756], [4.675, 9.036, 9.127], [3.453, 0.483, 8.575], [5.769, 10.59, 0.267], [10.634, 2.01, 4.116], [10.88, 10.51, 7.749], [5.213, 7.082, 0.864], [0.863, 0.436, 9.716], [5.521, 3.449, 3.094], [6.575, 6.115, 10.154], [7.812, 6.542, 1.13], [3.911, 6.261, 9.95], [3.21, 8.958, 1.488], [8.33, 3.238, 8.241], [2.143, 7.929, 10.559], [0.776, 8.837, 2.949], [9.423, 4.617, 0.358], [9.13, 0.536, 2.322], [0.816, 4.117, 2.941], [7.197, 8.508, 10.951]], "Pb": [[1.001, 10.619, 4.641], [11.318, 8.718, 10.632], [2.251, 6.611, 5.73], [7.246, 9.046, 3.143], [9.067, 6.477, 8.573]], "Si": [[2.89, 0.775, 7.112], [8.594, 3.333, 0.901], [5.846, 9.625, 8.162], [0.967, 0.748, 11.318], [9.368, 6.202, 0.727], [7.006, 0.841, 5.144], [5.218, 5.335, 9.682], [7.066, 2.486, 7.523], [7.022, 10.11, 10.745], [5.677, 7.603, 6.298], [4.676, 2.236, 3.679], [9.26, 1.841, 3.325], [3.085, 3.385, 5.766], [2.39, 8.472, 2.817], [0.176, 0.587, 8.263], [6.642, 7.092, 0.145], [5.597, 4.815, 6.552], [9.36, 0.516, 0.707], [9.927, 3.225, 7.887], [0.189, 9.027, 7.387]]}}, "structure_relaxed_by_dft": {"cubic_cell_side_angstrom": 11.248, "positions_angstrom": {"Hf": [[4.083, 2.199, 9.317], [4.121, 10.983, 1.17], [11.14, 3.874, 4.705], [5.049, 3.175, 1.098], [3.081, 7.897, 8.657], [10.621, 7.522, 3.706], [3.195, 6.831, 0.606], [1.264, 4.917, 9.184], [1.582, 3.975, 1.206], [4.639, 10.14, 4.886]], "O": [[9.076, 3.141, 2.497], [3.173, 2.579, 4.341], [5.872, 2.095, 8.551], [2.214, 11.172, 0.557], [8.973, 8.336, 4.042], [2.456, 3.436, 9.164], [8.464, 10.612, 11.214], [7.407, 1.105, 6.68], [4.173, 1.548, 2.26], [3.487, 4.531, 1.241], [2.358, 6.82, 2.491], [10.644, 7.939, 8.274], [6.298, 6.055, 5.928], [6.424, 3.429, 6.3], [1.226, 1.021, 7.077], [5.573, 8.291, 4.819], [9.728, 6.852, 10.536], [3.477, 2.3, 6.892], [5.357, 1.22, 4.796], [4.957, 3.914, 10.373], [9.082, 1.956, 0.152], [9.927, 3.568, 6.28], [1.084, 2.307, 0.284], [5.255, 4.938, 8.04], [10.624, 4.387, 8.673], [3.007, 11.134, 5.732], [5.249, 10.371, 6.853], [1.903, 6.259, 7.911], [4.067, 4.61, 5.776], [0.166, 8.628, 5.668], [4.386, 1.565, 11.155], [1.541, 3.95, 5.861], [1.725, 9.06, 7.748], [7.883, 1.73, 4.26], [6.894, 10.51, 4.74], [10.266, 1.746, 8.249], [1.324, 5.457, 11.135], [10.291, 6.73, 1.876], [4.15, 7.409, 6.844], [10.886, 0.069, 0.637], [6.927, 10.323, 9.058], [2.923, 8.976, 4.225], [10.861, 5.845, 4.724], [4.789, 10.468, 2.959], [6.598, 8.231, 7.399], [6.999, 3.406, 0.806], [4.678, 8.984, 9.072], [3.374, 0.456, 8.558], [5.824, 10.524, 0.289], [10.583, 1.883, 4.161], [10.74, 10.444, 7.571], [5.185, 7.014, 0.846], [0.744, 0.367, 9.63], [5.452, 3.437, 3.127], [6.54, 6.048, 10.042], [7.781, 6.459, 1.117], [3.868, 6.229, 9.851], [3.223, 8.9, 1.467], [8.209, 3.259, 8.23], [2.118, 7.915, 10.457], [0.77, 8.866, 2.888], [9.447, 4.558, 0.418], [9.027, 0.472, 2.351], [0.794, 4.023, 2.925], [7.183, 8.414, 10.819]], "Pb": [[0.911, 10.663, 4.588], [11.198, 8.678, 10.584], [2.231, 6.598, 5.621], [7.161, 9.003, 3.056], [8.928, 6.469, 8.44]], "Si": [[2.844, 0.759, 7.083], [8.578, 3.296, 0.948], [5.844, 9.567, 8.095], [0.979, 0.723, 11.211], [9.348, 6.158, 0.714], [6.951, 0.8, 5.154], [5.167, 5.287, 9.592], [6.995, 2.445, 7.495], [7.045, 10.019, 10.649], [5.675, 7.531, 6.235], [4.621, 2.2, 3.69], [9.2, 1.768, 3.362], [3.024, 3.353, 5.741], [2.368, 8.439, 2.782], [0.105, 0.583, 8.163], [6.617, 7.012, 0.13], [5.545, 4.747, 6.473], [9.331, 0.475, 0.747], [9.793, 3.234, 7.828], [0.164, 8.96, 7.274]]}}, "run_times": ["melt and quench on the learned potential PET-MAD-S 1.6 (with VASP's single points, to correct its pressure), 6 runs (100 to 103 atoms): 6,808 to 7,709 s each on 4 vCPUs (AMD EPYC).", "r²SCAN+rVV10 relaxation in VASP, 6 runs (100 to 103 atoms): 456 to 1,922 s each on 16 vCPUs (AMD EPYC, Intel Xeon).", "r²SCAN response to a field in VASP, 4 runs (100 atoms): 865 to 1,629 s each on 16 vCPUs (AMD EPYC, Intel Xeon).", "r²SCAN+rVV10 force constants in VASP, 4 runs (100 atoms): 416 to 871 s each on 16 vCPUs (AMD EPYC, Intel Xeon).", "r²SCAN+rVV10 elastic constants in VASP, 6 runs (100 to 103 atoms): 743 to 2,117 s each on 16 vCPUs (AMD EPYC, Intel Xeon).", "HSE06 levels in VASP, 4 runs (100 atoms): 237 to 289 s each on 16 vCPUs (AMD EPYC).", "r²SCAN optical spectrum in VASP, 4 runs (100 atoms): 438 to 842 s each on 16 vCPUs (AMD EPYC, Intel Xeon).", "r²SCAN response to a field in VASP (again, by damped steps, as the Born charges had missed their sum rule), 2 runs (100 atoms): 1,387 to 2,604 s each on 16 vCPUs (AMD EPYC, Intel Xeon)."]}